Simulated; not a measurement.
{"formula": "CdSnCl4", "space_group": "P2/m", "property": "effective masses", "method": {"name": "r²SCAN+rVV10 without spin–orbit coupling or phonons, as the bare bands' conductivity masses, averaged over each edge's carriers at 300 K", "program": "The DFT code and BoltzTraP2 26.3.1", "known_error": "In our tests against HSE06 with spin–orbit coupling, r²SCAN's mean masses were 8% off for the electrons of 12 semiconductors and 13% off for the holes of nine, which were mostly too light."}, "notes": ["The layers lie in the bc plane.", "A carrier's mass is the harmonic mean over directions.", "The distance to the next band is the least at one k-point, among the states within 0.1 eV of the edge.", "Spin–orbit coupling on its heavy atoms can change the masses markedly.", "Coordinates of k are in the reciprocal axes of the conventional cell.", "The remaining notes are on the crystal's structure and ground state.", "The gap of a halide in r²SCAN+rVV10 is typically 25 to 35% too narrow, by our tests."], "structure": {"cell": {"a": 5.785, "b": 3.96, "c": 7.096, "beta": 91.62}, "sites": [["Cd", "1a", 0, 0, 0], ["Sn", "1f", 0, 0.5, 0.5], ["Cl", "2m", 0.2616, 0, 0.3126], ["Cl", "2n", 0.2436, 0.5, 0.8544]], "relaxed_in": "r²SCAN+rVV10", "starting_structure": "a calculated one from the Alexandria database"}, "values": {"electron_mass_mₑ": 0.7, "electron_masses_by_direction_mₑ": {"along b": 0.5, "at 2° from c": 0.51, "at 2° from the normal to the bc plane": 3.2}, "electron_mass_within_layers_mₑ": 0.5, "electron_density_of_states_mass_mₑ": 1.3, "effective_density_of_conduction_states_at_300_K_per_cm3": 3.9e+19, "conduction_bottom_at": "near k = (0.28, 0, 0)", "distance_to_the_next_conduction_band_eV": 0.25, "hole_mass_mₑ": 2.0, "hole_masses_by_direction_mₑ": {"at 11° from the normal to the ab plane": 0.92, "along b": 3.6, "at 11° from a": 6.0}, "hole_mass_within_layers_mₑ": 1.5, "hole_density_of_states_mass_mₑ": 3.9, "effective_density_of_valence_states_at_300_K_per_cm3": 1.9e+20, "valence_top_at": "zone-boundary point k = (0, 0, 0.5)", "distance_to_the_next_valence_band_eV": 1.38}, "ground_state": {"method": "r²SCAN+rVV10", "program": "dft", "energy_above_hull_meV_per_atom": 63, "magnetic_order": "none"}, "run_times": {"this_property": ["r²SCAN+rVV10 single point with band energies, 2 runs (6 atoms, 60 k-points): 8 s (bands at 2 k-points) and 10 s (bands at 95 k-points) on 4 vCPUs (Intel Xeon).", "r²SCAN+rVV10 single point with band energies, 4 runs (6 atoms, 60 k-points): from 6 s (bands at 284 k-points) to 12 s (bands at 320 k-points) on 16 vCPUs (Intel Xeon), summing to 31 s.", "BoltzTraP2, band interpolation and Boltzmann transport (6 atoms, 3 bands, 594 irreducible k-points): 6 s on 4 vCPUs (AMD EPYC).", "Together these used 9.9 vCPU-minutes."]}}